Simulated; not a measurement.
{"formula": "LaIr2P2", "space_group": "I4/mmm", "property": "orbital make-up of the electronic states", "method": {"name": "r²SCAN, with Löwdin's projections of the states", "program": "our DFT code", "known_error": "In our tests on 61 crystals, our DFT code and VASP agreed within 0.05 eV on a centre and 1 point on a share nine times in ten, but another choice of orbitals often changes a share by 10 to 60% of itself, and typically moves a centre by 0.1 eV, or by 0.3 for an early metal's d and 0.7 for a metal's p."}, "notes": ["Our DFT code projects the states on free atoms' orbitals, made orthogonal by Löwdin's method, and our own script averages over energy, so counts and shares are approximate.", "A shell's centre is the mean energy of the middle 80% of its filled states, over all its element's atoms, and its marks are the means around their 10% and 90% points. Its count includes its share of the bonds, so a formally empty shell has one too.", "Energies are from the Fermi level, and states are counted down to −12 eV, or −17 for La 5d and P 3p. A shell may have gaps between its marks, so its centre is a mean and needn't be a level. Weight in a distant band can pull a mark far out, and the centre too.", "Densities of states are of both spins, and are converged to about 5%, except beside narrow peaks and in dips. Those at the Fermi level are averaged over about 0.1 eV, so beside a steep edge they take in its tail.", "The rest of the states lies in shells that aren't named, such as most elements' outer s, or in no orbital, as between the atoms. Most metals' empty p shells aren't projected on, so their neighbours' counts and shares take in part of that weight.", "The d shell of La is wide enough to take in part of the neighbours' states, so its weight in the filled states and at the Fermi level can be too high.", "The f shell of La is empty in the free atom, so its count is mixed in from other states, and its weight in the filled states and at the Fermi level depends much on the projection.", "These states are calculated without spin–orbit coupling, which would split Ir 5d."], "caution": "The crystal's structure or ground state is in some doubt; see the notes after the results.", "structure": {"cell": {"a": 4.375, "c": 9.238}, "sites": [["La", "2a", 0, 0, 0], ["Ir", "4e", 0, 0, 0.3517], ["P", "4d", 0, 0.5, 0.25]], "relaxed_in": "r²SCAN", "starting_structure": "a calculated one from the Alexandria database"}, "values": {"filled_shells": {"La 5d": {"electrons_per_atom": 2.3, "centre_eV": -3.25, "lower_mark_eV": null, "upper_mark_eV": -0.7}, "La 4f": {"electrons_per_atom": 0.2, "centre_eV": -2.12, "lower_mark_eV": -6.1, "upper_mark_eV": -0.3}, "Ir 5d": {"electrons_per_atom": 7.9, "centre_eV": -3.36, "lower_mark_eV": -6.1, "upper_mark_eV": -1.3}, "P 3p": {"electrons_per_atom": 3.4, "centre_eV": -4.77, "lower_mark_eV": -7.4, "upper_mark_eV": -1.3}}, "states_at_the_fermi_level_per_eV_per_atom": 0.35, "mean_states_per_eV_per_atom_in_ranges_from_the_fermi_level": {"−1.5 to 0 eV": 0.55, "−0.3 to 0 eV": 0.34, "0 to 0.3 eV": 0.38, "0 to 1.5 eV": 0.39}, "shares_at_the_fermi_level_percent": {"Ir 5d": 39, "P 3p": 21, "La 5d": 19, "La 4f": 5, "the rest": 16}, "states_at_the_fermi_level_per_eV_per_atom_of_its_element": {"La 5d": 0.33, "La 4f": 0.089, "Ir 5d": 0.35, "P 3p": 0.19}}, "ground_state": {"method": "r²SCAN", "program": "our DFT code", "energy_above_hull_meV_per_atom": 71, "magnetic_order": "none"}, "notes_on_the_results": {"notes": ["Part of La 5d lies far down, among the s bands, which pull its lower mark down to −9.7 eV, so that isn't given as a value.", "Within 1.5 eV of the Fermi level the density of states, per eV and atom and averaged over about 0.1 eV, is highest (0.96) at −1.35 eV. Within 1.5 eV of the Fermi level it is lowest (0.27) at the upper end of that range.", "The remaining notes are on the crystal's structure and ground state.", "The crystal lies 71 meV per atom above another structure of this formula, one from our own calculations in space group C2."]}, "run_times": {"this_property": ["Our DFT code, r²SCAN single point with density of states (5 atoms, 9×9×9 k-mesh, 17×17×17 k-mesh for the density of states): 27 s on 4 vCPUs (AMD EPYC)."]}}